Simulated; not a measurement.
{"formula": "Ni3RhPd", "space_group": "P-1", "property": "magnetic ground state among collinear orders", "method": {"name": "r²SCAN", "program": "dft", "known_error": "On metals of V to Ni other than oxides and halides in our tests, it told rightly whether a magnet has a net moment or is an antiferromagnet in 82 of 96, made strong magnets' net moments 14% too large on average, and gave moments to 13 of 22 that have no magnetic order. Its competing phases and elements may have used any of our builds. Put on one zero, their energies agreed within 0.13 meV per atom in nine of ten, but about one magnetic run in fifty ended in another state."}, "notes": ["The moments are spins alone, and a site's is that within a sphere whose radius is about 0.4 of its atom's shortest bond.", "A label such as Ni1 counts that element's sites, in the structure's order.", "Moments that are too large can reverse the polarisation's sign, as they do in iron.", "In our tests r²SCAN made most magnetic metals' net moments too large, a few by over half. A weak moment can be several times too large, and even a large one may not be real."], "caution": "Some of these results are doubtful; see the notes after them.", "values": {"magnetic_order": "ferromagnetic", "kind_of_order_is_decided_in_this_method": true, "net_moment_μB_per_formula_unit": 3.78, "magnetisation_T": 0.72, "site_moments_μB": {"Ni1": 0.94, "Ni2": 0.95, "Ni3": 0.96, "Rh": 0.88, "Pd": 0.32}, "spin_polarisation_at_fermi_level_percent": -75, "list_of_orders": [{"order": "parallel spins", "energy_meV_per_magnetic_atom": 0}, {"order": "spins opposed in none of the Ni3–Rh pairs at 2.50 Å, all of the Ni2–Ni2 pairs at 2.51 Å, none of the Ni1–Rh pairs at 2.54 Å, none of the Ni1–Ni3 pairs at 2.55 Å and none of the Rh–Rh pairs at 2.58 Å", "energy_meV_per_magnetic_atom": 57}, {"order": "spins opposed in none of the Ni3–Rh pairs at 2.50 Å, none of the Ni2–Ni2 pairs at 2.51 Å, half of the Ni1–Rh pairs at 2.54 Å, half of the Ni1–Ni3 pairs at 2.55 Å and all of the Rh–Rh pairs at 2.58 Å (0.2 μB on Rh)", "energy_meV_per_magnetic_atom": 58}, {"order": "spins opposed in all of the Ni3–Rh pairs at 2.50 Å, none of the Ni2–Ni2 pairs at 2.51 Å, half of the Ni1–Rh pairs at 2.54 Å, half of the Ni1–Ni3 pairs at 2.55 Å and none of the Rh–Rh pairs at 2.58 Å (0.6 to 0.9 μB on Ni and 0.2 μB on Rh)", "energy_meV_per_magnetic_atom": 90}]}, "structure": {"cell": {"a": 4.471, "b": 4.471, "c": 6.821, "alpha": 72.06, "beta": 71.49, "gamma": 80.85}, "sites": [["Ni", "2i", 0.0464, 0.254, 0.1487], ["Ni", "2i", 0.1401, 0.7578, 0.448], ["Ni", "2i", 0.2408, 0.2501, 0.7543], ["Rh", "2i", 0.338, 0.7584, 0.0534], ["Pd", "2i", 0.4479, 0.2587, 0.3551]], "relaxed_in": "r²SCAN", "starting_structure": "a calculated one from the Alexandria database"}, "ground_state": {"method": "r²SCAN", "program": "dft", "energy_above_hull_meV_per_atom": 43}, "notes_on_the_results": {"notes": ["By their coarse meshes of k-points, the list's energies can be several meV off.", "The polarisation is averaged over about 0.1 eV, and is negative since it favours the minority spin.", "This is the lowest state found from 42 collinear starts. The list's distances and energies, per Ni or Rh atom, are from rougher runs with fewer k-points, on the structure relaxed from parallel spins. With the two compared states relaxed and with the full k-points, the best other state lies 55 meV per Ni or Rh atom higher. The list leaves out further states, from +64 up.", "The ground state leaves out spin–orbit coupling, which is strong on Rh, and can change or remove the moments, and with them the order and any gap."]}}